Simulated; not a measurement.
{"formula": "TiCu6Zn5", "space_group": "Cmmm", "property": "optical response and colour of a metal", "method": {"name": "r²SCAN", "program": "dft", "known_error": "In our tests on 21 metals, its reflectance near 633 nm missed the measured one by 4 percentage points in the median, but by 19 to 28 in copper, TiN and AuAl₂, and in an earlier test by 38 in VN."}, "notes": ["The spectrum is that of independent particles, without local fields or spin–orbit coupling. The free electrons' damping isn't calculated, but taken as 0.1 eV. The transitions between bands are smeared by 0.1 eV, and their lifetimes, which would smooth peaks and dips, are left out.", "A reflectance is a flat surface's at normal incidence, and the colour is that of its mirror reflection in daylight. They and ε are means over polarisations. The film is free-standing and has that mean ε, and the sunlight is AM1.5G. The sphere is far smaller than the wavelength, and a value for a range is a mean over photon energy.", "r²SCAN puts the filled d bands of Cu too high, so any transitions from them begin too low, in a true metal by some tenths of an eV.", "The lowest plasmon is taken as the first energy at which ε₁ rises through zero with an ε₂ under 2, or under 5 if that zero is sharp. The strongest peak of energy loss can lie far higher. Over 8 eV ε₁ often grazes zero, so the plasmon can be many eV wide, and another zero could have counted. Its energy hasn't been tested against measurement."], "values": {"unscreened_plasma_energy_of_free_electrons_eV": 4.47, "least_unscreened_plasma_energy_over_polarisations_eV": 3.46, "polarisation_of_plasmon_and_onset": "along a", "lowest_plasmon_eV": 13.66, "interband_onset_eV": null, "reflectance_percent": {"450 nm": 65, "550 nm": 68, "633 nm": 67, "650 nm": 66}, "permittivity_at_633_nm": {"ε1": -9.4, "ε2": 35}, "interband_ε2": {"0.5 eV": 59, "0.75 eV": 49, "1 eV": 45, "1.25 eV": 37, "1.5 eV": 36, "2 eV": 33, "3 eV": 11, "5 eV": 8.4}, "plasmonic_quality_−ε1/ε2_at_633_nm": 0.27, "colour_CIELAB": {"L*": 86, "a*": -2, "b*": 2, "C*": 3}, "sunlight_absorbed_by_an_opaque_piece_percent": 34, "daylight_through_a_10_nm_film_percent": 15, "width_of_hyperbolic_range_eV": 0.0, "absorption_of_a_small_sphere_in_water_um2_per_um3": {"400 to 700 nm": 13, "700 to 1350 nm": 3.8}, "mean_interband_ε2_from_800_to_2500_nm": 44}, "structure": {"cell": {"a": 4.204, "b": 12.516, "c": 5.802}, "sites": [["Ti", "2a", 0, 0, 0], ["Cu", "4l", 0, 0.5, 0.2518], ["Cu", "8n", 0, 0.1709, 0.2548], ["Zn", "2d", 0, 0, 0.5], ["Zn", "4i", 0, 0.3357, 0], ["Zn", "4j", 0, 0.3382, 0.5]], "relaxed_in": "r²SCAN", "starting_structure": "a calculated one from the Alexandria database"}, "ground_state": {"method": "r²SCAN", "program": "dft", "energy_above_hull_meV_per_atom": 42, "magnetic_order": "none"}, "notes_on_the_results": {"notes": ["The free electrons' plasma energy is 4.47 eV (5.3 along a, 3.5 along b and 4.5 along c). The plasmon is given for light polarised along a, where the crystal conducts best. That polarisation's ε₁ first rises through zero at 1.47 eV, but with an ε₂ of 23 that is too damped to count as a plasmon. The lowest zero that is sharp, or has little loss, is the plasmon at 13.66 eV.", "For light polarised along a, the ε₂ of the transitions between bands is already over 1 at 0.3 eV, the lowest energy that is looked at, so no onset is given. A clear window, in which it stays under 1 just above the plasmon, is looked for only where the plasmon lies under 5 eV.", "At 633 nm, by axis, ε is −0.13 + 31i along a, −17 + 41i along b and −11 + 33i along c. Depending on the polarisation, it reflects 60% along a, 72% along b and 67% along c, a contrast of 12 points.", "The absorption of a small sphere of it in water has no strong, clear peak between 0.5 and 5 eV, but rises to 64 μm² per μm³ by 5 eV. The sphere's plasmon needs ε₁ near −3.5 and a small ε₂.", "From 0.61 eV to 1.95 eV, ε₁ is negative for one polarisation and positive for another, and that is the widest of several such stretches. But to count as hyperbolic it has to be larger in size than ε₂ in both, and no such range is 0.05 eV wide. Within that stretch it comes nearest at 1.32 eV, where ε is −5.7 + 26i along a, 8.1 + 36i along b and −3.0 + 49i along c.", "The remaining notes are on the crystal's structure and ground state.", "The crystal's relaxation began in space group P2/m with 12 atoms in the primitive cell, and ended within 0.03 Å of the higher symmetry of space group Cmmm."]}, "run_times": {"this_property": ["r²SCAN single point with independent-particle optics (12 atoms, 400 k-points, 200-point k-mesh for the optics, 149 bands, k·p interpolation between the k-points): 65 s on 16 vCPUs (AMD EPYC)."]}}